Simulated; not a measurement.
{"formula": "CaLaPd5Si2", "space_group": "P4/mmm", "property": "orbital make-up of the electronic states", "method": {"name": "r²SCAN, with Löwdin's projections of the states", "program": "our DFT code", "known_error": "In our tests on 61 crystals, our DFT code and VASP agreed within 0.05 eV on a centre and 1 point on a share nine times in ten, but another choice of orbitals often changes a share by 10 to 60% of itself, and typically moves a centre by 0.1 eV, or by 0.3 for an early metal's d and 0.7 for a metal's p."}, "notes": ["Our DFT code projects the states on free atoms' orbitals, made orthogonal by Löwdin's method, and our own script averages over energy, so counts and shares are approximate.", "A shell's centre is the mean energy of the middle 80% of its filled states, over all its element's atoms, and its marks are the means around their 10% and 90% points. Its count includes its share of the bonds, so a formally empty shell has one too.", "Energies are from the Fermi level, and states are counted down to −12 eV, or −17 for La 5d and Si 3p. A shell may have gaps between its marks, so its centre is a mean and needn't be a level. Weight in a distant band can pull a mark far out, and the centre too.", "Densities of states are of both spins, and are converged to about 5%, except beside narrow peaks and in dips. Those at the Fermi level are averaged over about 0.1 eV, so beside a steep edge they take in its tail.", "The rest of the states lies in shells that aren't named, such as most elements' outer s, or in no orbital, as between the atoms. Most metals' empty p shells aren't projected on, so their neighbours' counts and shares take in part of that weight.", "The empty d shell of Ca is projected on for the shares, and not for the counts.", "The d shells of Ca and La are wide enough to take in part of the neighbours' states, so their weight in the filled states and at the Fermi level can be too high.", "The f shell of La is empty in the free atom, so its count is mixed in from other states, and its weight in the filled states and at the Fermi level depends much on the projection."], "values": {"filled_shells": {"La 5d": {"electrons_per_atom": 2.2, "centre_eV": -3.16, "lower_mark_eV": -5.0, "upper_mark_eV": -0.6}, "La 4f": {"electrons_per_atom": 0.2, "centre_eV": -2.92, "lower_mark_eV": -4.4, "upper_mark_eV": -0.7}, "Pd 4d": {"electrons_per_atom": 9.3, "centre_eV": -3.48, "lower_mark_eV": -5.0, "upper_mark_eV": -2.2}, "Si 3p": {"electrons_per_atom": 3.1, "centre_eV": -3.57, "lower_mark_eV": -6.3, "upper_mark_eV": -0.5}}, "states_at_the_fermi_level_per_eV_per_atom": 0.42, "mean_states_per_eV_per_atom_in_ranges_from_the_fermi_level": {"−1.5 to 0 eV": 0.34, "−0.3 to 0 eV": 0.45, "0 to 0.3 eV": 0.37, "0 to 1.5 eV": 0.28}, "shares_at_the_fermi_level_percent": {"Si 3p": 31, "Pd 4d": 27, "Ca 3d": 11, "La 5d": 8, "La 4f": 1, "the rest": 22}, "states_at_the_fermi_level_per_eV_per_atom_of_its_element": {"Ca 3d": 0.42, "La 5d": 0.28, "La 4f": 0.045, "Pd 4d": 0.21, "Si 3p": 0.58}}, "structure": {"cell": {"a": 4.235, "c": 9.014}, "sites": [["Ca", "1a", 0, 0, 0], ["La", "1b", 0, 0, 0.5], ["Pd", "1d", 0.5, 0.5, 0.5], ["Pd", "4i", 0, 0.5, 0.2624], ["Si", "2h", 0.5, 0.5, 0.1339]], "relaxed_in": "r²SCAN", "starting_structure": "a calculated one from the Alexandria database"}, "ground_state": {"method": "r²SCAN", "program": "our DFT code", "energy_above_hull_meV_per_atom": 36, "magnetic_order": "none"}, "notes_on_the_results": {"notes": ["Within 1.5 eV of the Fermi level the density of states, per eV and atom and averaged over about 0.1 eV, is highest (0.77) at the upper end of that range. Within 1.5 eV of the Fermi level it is lowest (0.11) at +1.20 eV."]}, "run_times": {"this_property": ["Our DFT code, r²SCAN single point with density of states, 2 runs (9 atoms, 324 k-points, 2,048-point k-mesh for the density of states): 15 to 19 s each on 16 vCPUs (AMD EPYC).", "Of these, the runs added for the analysis of the shells (methods run: r²SCAN) used 4.0 vCPU-minutes.", "Of these, the runs added for the analysis of the Fermi level (methods run: r²SCAN) used 5.1 vCPU-minutes.", "A calculation may also rest on runs that weren't added for it."]}}